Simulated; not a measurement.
{"formula": "LaRhSi", "space_group": "P2_13", "property": "electron–phonon coupling and superconductivity", "method": {"name": "Harmonic phonons and their coupling to the electrons by linear response in r²SCAN, without spin–orbit coupling, and then the isotropic Eliashberg equations, with an assumed μ* of 0.13, the conventional value (arXiv:cond-mat/9604124), which we take at the phonons' root mean square energy", "program": "dft", "known_error": "In our tests on 39 superconductors it gave 0.3 to 5.5 times the measured transition temperature, and typically 1.3 times, on 20 its λ was typically 1.5 times the value inferred from experiment, and a few metals that hardly superconduct, or don't, got transitions of up to 12 K."}, "notes": ["The mesh of phonons stands for a supercell 11 Å wide. The electrons' smearing of 0.4 eV, with which the phonons were calculated, can hide a weak charge-density wave. For the sums over the Fermi surface, the phonons and their coupling were interpolated onto a much denser mesh.", "A transition temperature of zero means that none was found down to 0.1 K."], "caution": "Some of these results are doubtful; see the notes after them.", "structure": {"cell": {"a": 6.392}, "sites": [["La", "4a", 0.1119, 0.1119, 0.1119], ["Rh", "4a", 0.8282, 0.8282, 0.8282], ["Si", "4a", 0.4094, 0.4094, 0.4094]], "relaxed_in": "r²SCAN", "starting_structure": "a calculated one from the Materials Project"}, "values": {"electron_phonon_coupling_lambda": 0.32, "lambda_by_the_element_that_moves": {"La": 0.13, "Rh": 0.11, "Si": 0.08}, "three_lowest_branches_share_of_lambda_percent": 21, "most_strongly_coupled_share_of_the_zone_that_gives_half_of_lambda_percent": 39, "superconducting_temperature_K": 0.0, "superconducting_temperature_at_other_mu_star_K": {"0.10": 0, "0.16": 0}, "superconducting_temperature_anisotropic_K": 0.0, "sommerfeld_coefficient_with_phonon_enhancement_mJ_per_K2_per_mol_of_formula_units": 2.7, "states_of_both_spins_at_fermi_level_per_eV_per_atom": 0.29, "plasma_energy_eV": 2.2, "root_mean_square_fermi_speed_1e6_m_per_s": 0.38, "coupling_weighted_logarithmic_mean_phonon_energy_meV": 12, "coupling_weighted_root_mean_square_phonon_energy_meV": 18, "lambda_times_mean_square_phonon_energy_meV2": 110, "phonon_energy_below_which_half_of_lambda_lies_meV": 11, "highest_phonon_energy_meV": 48}, "measured": ["Measured: superconducting temperature 4.35 K (cubic)."], "ground_state": {"method": "r²SCAN", "program": "dft", "energy_above_hull_meV_per_atom": 0, "magnetic_order": "none"}, "notes_on_the_results": {"notes": ["With an eighth of the points on the mesh for the Fermi surface, λ comes out 1% lower. The full mesh's density of states is within 3% of the converged one. The phonons' own mesh wasn't refined. At q = (0.5, 0, 0) and q = (0.5, 0.5, 0.5) in the reciprocal axes of the cell that is given, where a distortion would double the primitive cell, the phonons are merely interpolated, so an instability there could be missed."]}, "run_times": {"this_property": ["r²SCAN single point, 2 runs (12 atoms): 10 s (32 k-points) and 37 s (432 k-points) on 4 vCPUs (AMD EPYC).", "r²SCAN relaxation (12 atoms, 128 k-points, 2 steps): 20 s on 4 vCPUs (AMD EPYC).", "r²SCAN DFPT electron–phonon coupling with its ground state, Boltzmann resistivity and Eliashberg equations (12 atoms, 108 k-points, 4-point q-mesh, 2,048-point fine k- and q-mesh): 42 min on 16 vCPUs (AMD EPYC).", "Together these used 11 vCPU-hours."]}}